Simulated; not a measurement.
{"formula": "SrCaGa4O8", "space_group": "Imm2", "property": "dielectric response", "method": {"name": "r²SCAN perturbation theory, at 0 K", "program": "dft", "known_error": "In our tests against measurements, in r²SCAN, electronic permittivities of main-group and closed-shell compounds were typically 4% too high (65 crystals), and static ones under 20 were 4% off (85, mostly measured at room temperature)."}, "notes": ["The indices and the reflectance, at normal incidence, hold well below the gap and above the vibrations, and the polarisability is by Clausius and Mossotti's relation. A single permittivity is a mean over directions, and the single index and the reflectance follow from the mean electronic permittivity. The principal indices are listed lowest first, and the birefringence is their spread.", "Tensors have x along a and y in the plane of a and b, and a Born tensor is that of the atom at its site's listed position, with a row for each direction of the field. An element's sites are numbered in the structure's order.", "The listed frequencies are harmonic, at Γ and transverse, with each degenerate set given once. Stability away from Γ wasn't calculated.", "The static permittivity is for a cell that keeps its shape, so it leaves out any part from a piezoelectric strain.", "The remaining notes are on the crystal's structure and ground state.", "The gap in r²SCAN is typically 20 to 30% too narrow, by our tests."], "structure": {"cell": {"a": 8.07, "b": 9.107, "c": 5.145}, "sites": [["Sr", "2a", 0, 0, 0], ["Ca", "2b", 0, 0.5, 0.4374], ["Ga", "8e", 0.2124, 0.333, 0.9683], ["O", "4c", 0.1871, 0, 0.5943], ["O", "4d", 0, 0.3252, 0.0955], ["O", "8e", 0.2104, 0.3398, 0.6103]], "relaxed_in": "r²SCAN", "starting_structure": "a calculated one, made by putting other elements into a structure from the Materials Project or the Crystallography Open Database and relaxing it with the learned potential PET-OMat"}, "values": {"static_permittivity": 13.5, "electronic_permittivity": 3.27, "ionic_permittivity": 10.3, "refractive_index": 1.81, "principal_refractive_indices": [1.775, 1.823, 1.828], "birefringence": 0.053, "reflectance_below_the_gap": 0.083, "electronic_polarisability_Å3_per_formula_unit": 19.4, "static_permittivity_tensor": [[13.6, 0, 0], [0, 16.8, 0], [0, 0, 10.2]], "electronic_permittivity_tensor": [[3.15, 0, 0], [0, 3.34, 0], [0, 0, 3.32]], "born_charges_e": [{"site": "Sr", "mean": 2.54, "tensor": [[2.83, 0, 0], [0, 2.42, 0], [0, 0, 2.36]]}, {"site": "Ca", "mean": 2.43, "tensor": [[2.36, 0, 0], [0, 2.52, 0], [0, 0, 2.39]]}, {"site": "Ga", "mean": 2.65, "tensor": [[2.47, -0.1, -0.3], [0.06, 2.73, 0.2], [0.02, -0.23, 2.76]]}, {"site": "O1", "mean": -1.95, "tensor": [[-1.69, 0, 0.27], [0, -2.38, 0], [0.24, 0, -1.77]]}, {"site": "O2", "mean": -1.95, "tensor": [[-2.62, 0, 0], [0, -1.63, -0.22], [0, -0.1, -1.6]]}, {"site": "O3", "mean": -1.94, "tensor": [[-1.61, 0.37, 0.2], [0.26, -1.96, -0.24], [0.09, -0.18, -2.26]]}], "infrared_active_frequencies_cm-1": [65, 96, 104, 128, 135, 148, 161, 192, 210, 224, 240, 241, 263, 267, 270, 294, 319, 341, 350, 421, 427, 524, 539, 551, 555, 572, 648, 669, 675, 697, 787], "permittivity_that_each_adds": [2.81, 1.94, 0.73, 0.31, 0.41, 0.34, 0.44, 0.31, 0.13, 0.03, 0.22, 0.11, 0.02, 0.04, 0.08, 0.02, 0.45, 0.0, 0.44, 0.34, 0.0, 0.14, 0.08, 0.23, 0.19, 0.04, 0.18, 0.08, 0.11, 0.0, 0.06], "other_optical_frequencies_cm-1": [128, 139, 177, 225, 498, 644, 659, 794], "highest_polar_longitudinal_frequency_cm-1": 825}, "ground_state": {"method": "r²SCAN", "program": "dft", "energy_above_hull_meV_per_atom": 12, "magnetic_order": "none"}, "notes_on_the_results": {"notes": ["Of the 10.3 that the ions add to the mean permittivity, 2.81 comes from the vibration at 65 cm⁻¹ (kinetic energy 63% Sr and 22% O) and 1.94 from that at 96 cm⁻¹ (74% Sr, 13% O and 12% Ga). The polar vibrations' mean frequency, weighted by what each adds and taken over inverse squares, is 99 cm⁻¹.", "The lowest optical vibration's kinetic energy is 63% Sr and 22% O, and the highest one's 94% O."]}, "run_times": {"this_property": ["r²SCAN DFPT Γ-point phonons, permittivity and Born charges with their ground state (14 atoms, 45 k-points, further k-points of its own for the field's response): 20 s on 16 vCPUs (AMD EPYC)."]}}